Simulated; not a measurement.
{"formula": "TaNbZn", "space_group": "Cmmm", "property": "orbital make-up of the electronic states", "method": {"name": "r²SCAN, with Löwdin's projections of the states", "program": "our DFT code", "known_error": "In our tests on 61 crystals, our DFT code and VASP agreed within 0.05 eV on a centre and 1 point on a share nine times in ten, but another choice of orbitals often changes a share by 10 to 60% of itself, and typically moves a centre by 0.1 eV, or by 0.3 for an early metal's d and 0.7 for a metal's p."}, "notes": ["Our DFT code projects the states on free atoms' orbitals, made orthogonal by Löwdin's method, and our own script averages over energy, so counts and shares are approximate.", "A shell's centre is the mean energy of the middle 80% of its filled states, over all its element's atoms, and its marks are the means around their 10% and 90% points. Its count includes its share of the bonds, so a formally empty shell has one too.", "In our tests against measurement (in arXiv:1505.05245 and arXiv:2007.11150), r²SCAN put the d states of Zn and Cd 1.6 to 3.2 eV too high.", "Energies are from the Fermi level, and states are counted down to −17 eV. A shell may have gaps between its marks, so its centre is a mean and needn't be a level. Weight in a distant band can pull a mark far out, and the centre too.", "Densities of states are of both spins, and are converged to about 5%, except beside narrow peaks and in dips. Those at the Fermi level are averaged over about 0.1 eV, so beside a steep edge they take in its tail.", "The rest of the states lies in shells that aren't named, such as most elements' outer s, or in no orbital, as between the atoms. Most metals' empty p shells aren't projected on, so their neighbours' counts and shares take in part of that weight.", "These states are calculated without spin–orbit coupling, which would split Ta 5d."], "structure": {"cell": {"a": 4.295, "b": 12.831, "c": 3.621}, "sites": [["Ta", "2a", 0, 0, 0], ["Ta", "2c", 0.5, 0, 0.5], ["Nb", "4i", 0, 0.3297, 0], ["Zn", "4j", 0, 0.1616, 0.5]], "relaxed_in": "r²SCAN", "starting_structure": "a calculated one from the Alexandria database"}, "values": {"filled_shells": {"Ta 5d": {"electrons_per_atom": 4.2, "centre_eV": -1.96, "lower_mark_eV": -4.5, "upper_mark_eV": -0.6}, "Nb 4d": {"electrons_per_atom": 4.6, "centre_eV": -1.9, "lower_mark_eV": -4.8, "upper_mark_eV": -0.5}, "Zn 3d": {"electrons_per_atom": 9.9, "centre_eV": -7.22, "lower_mark_eV": -7.4, "upper_mark_eV": -7.0}}, "states_at_the_fermi_level_per_eV_per_atom": 0.53, "mean_states_per_eV_per_atom_in_ranges_from_the_fermi_level": {"−1.5 to 0 eV": 1.0, "−0.3 to 0 eV": 0.49, "0 to 0.3 eV": 0.63, "0 to 1.5 eV": 0.58}, "shares_at_the_fermi_level_percent": {"Nb 4d": 55, "Ta 5d": 30, "Zn 3d": 1, "the rest": 15}, "states_at_the_fermi_level_per_eV_per_atom_of_its_element": {"Ta 5d": 0.47, "Nb 4d": 0.88, "Zn 3d": 0.014}}, "ground_state": {"method": "r²SCAN", "program": "our DFT code", "energy_above_hull_meV_per_atom": 92, "magnetic_order": "none"}, "notes_on_the_results": {"notes": ["Within 1.5 eV of the Fermi level the density of states, per eV and atom and averaged over about 0.1 eV, is highest (1.52) at −1.10 eV. It stays above half of that from −2.18 to −0.43 eV, which reaches beyond those 1.5 eV. Within 1.5 eV of the Fermi level it is lowest (0.44) at +0.85 eV."]}, "run_times": {"this_property": ["Our DFT code, r²SCAN single point with density of states (6 atoms, 810 k-points, 4,608-point k-mesh for the density of states): 23 s on 16 vCPUs (Intel Xeon)."]}}